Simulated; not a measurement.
{"formula": "Sr2Pt3GaSn4", "space_group": "P-4m2", "property": "Mössbauer parameters", "of": {"nucleus": "119Sn"}, "method": {"name": "r²SCAN", "program": "dft", "known_error": "In our tests its isomer shifts missed 27 measured ones by 0.12 mm/s on average, and its splittings were typically a quarter off, and too large for tin(II)."}, "notes": ["The parameters are for atoms at rest. Velocities are for the γ ray of 23.87 keV. The splitting has the sign of eQVzz, for the excited level's tabulated quadrupole moment Q of −132 mb (Stone, IAEA, INDC(NDS)-0833, 2021). A site's number counts its element's sites in the structure's order.", "The isomer shift is against CaSnO₃ or SnO₂, from the density at the nucleus by a straight line that is fitted to the measured shifts of 27 sites. How well it ranks similar crystals hasn't been tested.", "Spin–orbit coupling is left out, which can move the gradients at and beside Pt and Sn. In our tests it moved some heavy elements' by next to nothing, and Bi's in Bi₂Se₃ by over half."], "values": {"sites": {"Sn1": {"isomer_shift_mm_per_s": 1.67, "quadrupole_splitting_mm_per_s": 0.74, "Vzz_1e21_V_per_m2": -8.96, "asymmetry": 0, "Vzz_axis": "along c"}, "Sn2": {"isomer_shift_mm_per_s": 1.68, "quadrupole_splitting_mm_per_s": 0.6, "Vzz_1e21_V_per_m2": -7.23, "asymmetry": 0, "Vzz_axis": "along c"}, "Sn3": {"isomer_shift_mm_per_s": 1.81, "quadrupole_splitting_mm_per_s": -0.47, "Vzz_1e21_V_per_m2": 5.68, "asymmetry": 0.08, "Vzz_axis": "at right angles to c"}}, "mean_isomer_shift_mm_per_s": 1.74}, "structure": {"cell": {"a": 4.63, "c": 10.952}, "sites": [["Sr", "2g", 0, 0.5, 0.2464], ["Pt", "1a", 0, 0, 0], ["Pt", "2g", 0, 0.5, 0.6245], ["Ga", "1b", 0.5, 0.5, 0], ["Sn", "1c", 0.5, 0.5, 0.5], ["Sn", "1d", 0, 0, 0.5], ["Sn", "2g", 0, 0.5, 0.8655]], "relaxed_in": "r²SCAN", "starting_structure": "a calculated one from the Alexandria database"}, "ground_state": {"method": "r²SCAN", "program": "dft", "energy_above_hull_meV_per_atom": 39, "magnetic_order": "none"}, "notes_on_the_results": {"notes": ["By Löwdin's projections, Sn1's valence shell holds 1.35 s and 2.71 p electrons, of which the p orbital along the axis of Vzz holds 1.01 electrons, and the two across it 0.85 each on average; Sn2's valence shell holds 1.36 s and 2.72 p electrons, of which the p orbital along the axis of Vzz holds 1.00 electrons, and the two across it 0.86 each on average; Sn3's valence shell holds 1.29 s and 2.73 p electrons, of which the p orbital along the axis of Vzz holds 0.85 electrons, and the two across it 0.94 each on average. These counts move charge from anions to cations, so they compare only between sites with like neighbours, and to about 0.03 electron. In our tests an imbalance of under 0.2 electron followed the gradient poorly. In a few test crystals an s electron was worth about +3.6 mm/s of shift, and a p electron −0.4."]}, "run_times": {"this_property": ["r²SCAN single point with electric field gradients (10 atoms, 1,620 k-points): 27 s on 16 vCPUs (AMD EPYC).", "r²SCAN single point with electric field gradients (10 atoms, 784 k-points): 46 s on 4 vCPUs (AMD EPYC).", "r²SCAN single point (10 atoms, 384 k-points): 46 s on 4 vCPUs (AMD EPYC).", "Together these used 13 vCPU-minutes."]}}